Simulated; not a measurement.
{"formula": "Tl4CrI6", "space_group": "Cccm", "property": "relaxed structure and formation energy", "method": {"name": "r²SCAN+U+rVV10 (U = 1 eV on Cr)", "program": "our DFT code", "known_error": "On oxides and halides with a U in our tests, it missed measured formation enthalpies by 0.03 eV per atom and volumes by 2% on average. Its competing phases and elements may have used any of our builds. Put on one zero, their energies agreed within 0.13 meV per atom in nine of ten, but about one magnetic run in fifty ended in another state."}, "notes": ["The values with spin–orbit coupling rest on a further run, with no atom moved and the spins started along c. All the others leave it out. In our tests on six compounds, our DFT code and VASP differed by 0.01 eV per atom on average in the coupling's effect on the formation energy.", "The hull is built from a list of measured and predicted phases of these elements, in the same method. Most of those were relaxed by a learned potential and then loosely by DFT, which in a few left the potential's cell as it was.", "The energies of the metals with a U, and of O₂, F₂ and Cl₂, each have a shift that is fitted to measured formation enthalpies.", "A label such as Tl1 counts that element's sites, in the structure's order.", "The formation energy is relative to hcp Tl, Cr's fitted energy and solid I₂.", "Its gap is called direct or indirect in the zone of the magnetic cell, which is twice as large as the crystal's primitive cell and folds its bands.", "In our tests on five chlorides and bromides, the gap in r²SCAN with a U was up to 1.5 eV too narrow.", "r²SCAN+U+rVV10 can choose the wrong magnetic order, or give one to a crystal that really has none."], "caution": "Some of these results are doubtful; see the notes after them.", "values": {"formation_energy_eV_per_atom": -0.69, "energy_above_hull_meV_per_atom": 0, "band_gap_eV": 1.22, "gap_is_direct": true, "least_direct_gap_eV": 1.22, "density_g_per_cm3": 6.81, "volume_Å3_per_atom": 36.16, "magnetic_order": "antiferromagnetic", "kind_of_order_is_decided_in_this_method": true, "net_moment_μB_per_formula_unit": 0.0, "formation_energy_with_spin_orbit_eV_per_atom": -0.623, "band_gap_with_spin_orbit_eV": 1.18, "dimensions_of_bonding": 3, "is_polar": false, "nearest_neighbours_Å": {"Cr–I": 2.75, "Tl–I": 3.39}, "neighbours": {"Tl1": "8 I (6 at 3.39 to 3.60 and 2 at 4.06 Å) and 1 Tl at 3.72 Å", "Tl2": "8 I at 3.47 to 3.78 Å and 1 Tl at 3.63 Å", "Cr": "6 I (2 at 2.75, 2 at 2.86 and 2 at 3.23 Å) [CrI₆ octahedron, uneven bonds]", "I1": "1 Cr at 2.75 Å and 4 Tl (2 at 3.49 and 2 at 3.53 Å)", "I2": "1 Cr at 2.86 Å and 6 Tl (2 at 3.47, 2 at 3.60 and 2 at 4.06 Å)", "I3": "1 Cr at 3.23 Å and 6 Tl (2 at 3.39, 2 at 3.57 and 2 at 3.78 Å)"}, "lowest_mixture_of_other_formulas": [{"formula": "TlI", "space_group": "Cmcm", "share_of_atoms": 0.727, "formation_energy_eV_per_atom": -0.724, "structure_is_from": "the Materials Project"}, {"formula": "CrI2", "space_group": "C2/m", "share_of_atoms": 0.273, "formation_energy_eV_per_atom": -0.569, "structure_is_from": "the Materials Project"}], "energy_above_that_mixture_meV_per_atom": -8}, "measured": ["Measured at an unlisted temperature: a = 12.596 Å, b = 12.941 Å and c = 9.602 Å (Zandbergen, Journal of Solid State Chemistry 38, 239, 1981; COD 1528242). The relaxed volume is 1.7% larger. In the measured cell, the relaxed fractional coordinates put every atom within 0.07 Å of its measured place.", "Measured: volume 35.57 Å³/atom (diffraction)."], "structure": {"cell": {"a": 12.61, "b": 13.066, "c": 9.657}, "sites": [["Tl", "8g", 0.1475, 0, 0.25], ["Tl", "8h", 0, 0.3609, 0.25], ["Cr", "4e", 0.25, 0.25, 0], ["I", "8k", 0.25, 0.25, 0.2844], ["I", "8l", 0.0375, 0.1741, 0], ["I", "8l", 0.1651, 0.4836, 0]], "relaxed_in": "r²SCAN+U+rVV10 (U = 1 eV on Cr)", "before_relaxation": {"source": "a measured one from the Crystallography Open Database", "space_group": "Cccm", "cell": {"a": 12.596, "b": 12.941, "c": 9.602}, "sites": [["Tl", "8g", 0.1476, 0, 0.25], ["Tl", "8h", 0, 0.3594, 0.25], ["Cr", "4e", 0.25, 0.25, 0], ["I", "8k", 0.25, 0.25, 0.2896], ["I", "8l", 0.0345, 0.1732, 0], ["I", "8l", 0.1692, 0.4809, 0]]}}, "notes_on_the_results": {"notes": ["DFT reaches this structure both by itself and after a learned potential has taken the relaxation's first steps. No distortion of lower symmetry was looked for, except any that an order of spins or orbitals brings, so the crystal may be unstable against one.", "Through its 8 I, each Tl shares faces with 7 Tl and 2 Cr, edges with 2 Tl, and corners with 10 Tl and 2 Cr. Through its 6 I, Cr shares faces with 8 Tl, and corners with 8 Tl.", "Another structure of this formula, one from the Materials Project in space group P4/mnc, lies 3 meV per atom above the crystal, which counts as a tie, and has nearly the same volume.", "The relaxed crystal is itself among the listed phases, one from the Materials Project, and the Materials Project or the COD lists a sample in its space group.", "The spins lie 7.9 Å or more apart and hardly couple, so they would be paramagnetic at all but the lowest temperatures.", "Occupations of the d shells' natural orbitals, out of 1 for each spin, with U = 1 eV on Cr: Cr, majority 0.99 × 3, 0.98, 0.39 and minority 0.17, 0.08, 0.04, 0.03, 0.02.", "The electrons with a U may settle in several states, and this is the lowest that a search found in this cell."]}, "run_times": {"relaxation_and_ground_state": ["Our DFT code, r²SCAN+U+rVV10 single point, 13 runs (spin-polarised): from 14 s (44 atoms, 8 k-points, light settings) to 41 s (22 atoms, 64 k-points) on 16 vCPUs (AMD EPYC), summing to 4.5 min.", "Our DFT code, r²SCAN+U+rVV10 search for the lowest filling of the orbitals, 2 runs (22 atoms, 4 k-points, spin-polarised, light settings): 2.8 min each on 4 vCPUs (AMD EPYC).", "Our DFT code, r²SCAN+U+rVV10 search for the lowest filling of the orbitals (44 atoms, 2 k-points, spin-polarised, light settings): 47 s on 16 vCPUs (AMD EPYC).", "Our DFT code, r²SCAN+U+rVV10 relaxation, 6 runs (spin-polarised): from 40 s (22 atoms, 16 k-points, 4 steps) to 2.3 min (44 atoms, 32 k-points, 2 steps) on 16 vCPUs, summing to 7.2 min.", "Our DFT code, r²SCAN+U+rVV10 single point with band energies, 3 runs (44 atoms, spin-polarised): from 53 s (5 k-points, bands at 13 k-points) to 4.8 min (32 k-points, bands at 64 k-points) on 16 vCPUs (AMD EPYC), summing to 8.5 min.", "Our DFT code, r²SCAN+U+rVV10+SOC single point with band energies (44 atoms, 5 k-points, bands at 13 k-points): 4.0 min on 16 vCPUs (AMD EPYC).", "Together these used 7.1 vCPU-hours."]}}